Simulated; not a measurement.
{"formula": "CoRh3", "space_group": "Pm-3m", "property": "phonon-limited electrical resistivity", "method": {"name": "Harmonic phonons and their coupling to each spin's electrons by linear response in PBEsol, without spin–orbit coupling, and then the Boltzmann equation with the spins held in the ground state's order, whose result our own script scales to the converged plasma energies", "program": "dft", "known_error": "It leaves out magnons and disorder of the spins, and in our tests it gave 0.24 to 0.79 times the measured resistivities of seven magnets that are ordered at 300 K, and Fe's current a polarisation of 21%, against 77% measured in a film (arXiv:2412.20531)."}, "notes": ["Co and Rh are ordered here on sites with like surroundings, over which a real sample may mix them at random. The resistivity is the ordered model's. Scattering by disorder is left out, and can far outweigh the phonons', so the disordered alloy's may be many times higher.", "The mesh of phonons stands for a supercell 13 Å wide.", "The current is shared between the spins by Ziman's formula, as if only phonons scattered, and no collision flipped a spin.", "Magnons and disorder of the spins are left out. They add to the resistivity and mix the two spins' currents, the more so the nearer the ordering temperature is, which isn't calculated here.", "A magnet's phonons are interpolated plainly, with no correction from the mesh for the Fermi surface, which can put λ a fifth or more off.", "These numbers are for spins that are held in order, which can itself make directions differ. If the real crystal orders only below 300 K, or not at all, then at 300 K its current isn't polarised, and any disordered moments may scatter more than the phonons do.", "It's in PBEsol since we don't run r²SCAN's linear response on magnets.", "The remaining notes are on the crystal's structure and ground state.", "r²SCAN puts the magnetic metals Cr, Fe and Co too low in energy beside many of their compounds, so one that has been made can seem unstable, most of all where that element is among its competing phases.", "r²SCAN can give a metal moments that are too large, or that the real one lacks, and can choose the wrong order."], "caution": "Some of these results are doubtful; see the notes after them.", "values": {"resistivity_300K_microohm_cm": 9.7, "current_weighted_mean_free_path_300K_nm": 5.2, "currents_spin_polarisation_towards_the_majority_percent": -9, "carriers_by_spin": {"majority": {"plasma_energy_eV": 4.9, "states_at_fermi_level_per_eV_per_atom": 0.8, "electron_phonon_coupling_lambda": 0.37, "transport_electron_phonon_coupling": 0.46}, "minority": {"plasma_energy_eV": 5.5, "states_at_fermi_level_per_eV_per_atom": 0.68, "electron_phonon_coupling_lambda": 0.45, "transport_electron_phonon_coupling": 0.49}}}, "structure": {"cell": {"a": 3.759}, "sites": [["Co", "1a", 0, 0, 0], ["Rh", "3c", 0, 0.5, 0.5]], "relaxed_in": "r²SCAN", "starting_structure": "a calculated one from the Open Quantum Materials Database"}, "ground_state": {"method": "r²SCAN", "program": "dft", "energy_above_hull_meV_per_atom": 35, "magnetic_order": "ferromagnetic"}, "notes_on_the_results": {"notes": ["The values aren't for the structure given, but for the one to which it relaxes again in PBEsol, where its volume is 2.8% smaller. The moments within its atoms' spheres are 28% below the ground state's, and its net moment is 2.75 μB per formula unit, against the ground state's 3.76.", "Any mean free path isn't scaled to the converged plasma energies, and its convergence wasn't checked. With an eighth of the points on the mesh for the Fermi surface, the resistivity differs by 1%. For any spin that carries much of the current, the full mesh's density of states is within 3% of the converged one. The phonons' own mesh wasn't refined.", "The remaining notes are on the crystal's structure and ground state.", "Another structure of this formula, one built by analogy with a form of FeRh₃, in space group P6_3/mmc, lies 19 meV per atom below the crystal."]}, "run_times": {"this_property": ["PBEsol single point (4 atoms, 256 k-points, spin-polarised): 4 s on 4 vCPUs (Intel Xeon).", "PBEsol relaxation, 2 runs (4 atoms, spin-polarised, 5 steps): 12 s (686 k-points) and 24 s (4,394 k-points) on 4 vCPUs (Intel Xeon).", "PBEsol DFPT electron–phonon coupling with its ground state and Boltzmann resistivity (4 atoms, 864 k-points, 32-point q-mesh, 16,384-point fine k- and q-mesh, spin-polarised): 21 min on 16 vCPUs (Intel Xeon).", "Together these used 5.5 vCPU-hours."]}}